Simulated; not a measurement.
{"formula": "MoCo2Ge3", "space_group": "Pmc2_1", "property": "Bader charges", "method": {"name": "r²SCAN, with Bader's analysis of the density", "program": "our DFT code", "known_error": "In our tests on over 100 crystals, our DFT code's and VASP's mean charges of an element differed by 0.01 e in the median, and by about 0.3 e at most, in perchlorates, where our DFT code's match a calculation with all the electrons."}, "notes": ["Sites are numbered by element in the order of the structure's list, and are given only where an element's atoms differ by 0.05 e or more.", "A Bader charge is not an oxidation state: in a salt it's usually smaller, and in an alloy it also counts how the atoms share the space.", "Our own script averages the atoms' charges, and gives any maximum of the density on a bond between two like atoms of a non-metal or metalloid to those atoms.", "Electrons between the atoms, as in an electride, count as an atom's unless the density has a maximum there.", "The remaining notes are on the crystal's structure and ground state.", "r²SCAN puts the magnetic metals Cr, Fe and Co too low in energy beside many of their compounds, so one that has been made can seem unstable, most of all where that element is among its competing phases.", "r²SCAN can give a metal moments that are too large, or that the real one lacks, and can choose the wrong order."], "caution": "The crystal's structure or ground state is in some doubt; see the notes after the results.", "structure": {"cell": {"a": 3.374, "b": 9.186, "c": 5.494}, "sites": [["Mo", "2a", 0, 0.1043, 0], ["Co", "2a", 0, 0.2226, 0.4877], ["Co", "2b", 0.5, 0.4656, 0.5052], ["Ge", "2a", 0, 0.387, 0.8112], ["Ge", "2b", 0.5, 0.0772, 0.6595], ["Ge", "2b", 0.5, 0.2905, 0.189]], "relaxed_in": "r²SCAN", "starting_structure": "a calculated one from the Alexandria database"}, "values": {"mean_charges_e": {"Mo": 0.45, "Co": -0.05, "Ge": -0.12}, "charges_of_unlike_sites_e": {"Ge1": -0.02, "Ge2": -0.23, "Ge3": -0.11}, "mean_basin_volumes_Å3": {"Mo": 15.1, "Co": 12.1, "Ge": 15.3}}, "ground_state": {"method": "r²SCAN", "program": "our DFT code", "energy_above_hull_meV_per_atom": 89, "magnetic_order": "antiferromagnetic", "kind_of_order_is_decided_in_this_method": false}, "notes_on_the_results": {"notes": ["The remaining notes are on the crystal's structure and ground state.", "The magnetic order is undecided, since the lowest states are too close to rank with confidence.", "Against the structure on which the magnetic orders were first compared, the lowest one's relaxation strains the crystal by up to 2.6% and shifts atoms by up to 0.07 Å."]}, "run_times": {"this_property": ["Our DFT code, r²SCAN single point with Bader charges (24 atoms, 264 k-points, spin-polarised): 9.4 min on 16 vCPUs (Intel Xeon)."]}}